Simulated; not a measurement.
{"material": "amorphous Si₄₆Al₃₁Mg₂₃ oxide", "nominal_atomic_percent": {"Al": 11.85, "Mg": 8.8, "O": 61.76, "Si": 17.59}, "how_its_cells_were_made": "The learned potential PET-MAD-S 1.6 cooled 6 melts of about 102 atoms (starting temperature 3800 to 4300 K) at 83 to 95 K/ps, with its pressure corrected to DFT's, to 45% of their starting temperature, and then to 300 K in a few ps. VASP, in r²SCAN+rVV10 without spin, then relaxed each glass's atoms and volume at 0 K. Springs kept the hot anions from pairing. So fast a quench leaves more disorder than a real glass has, and the composition may really crystallise or unmix.", "cells": 6, "density": {"method": "The volume that VASP's r²SCAN+rVV10 gave after the learned potential's quench.", "known_error": "It was 4% from the measured density (root mean square) in 45 oxide glasses and dense films.", "g_per_cm3": 2.68}, "thermal_conductivity": {"method": "Calculated by the harmonic theory of Allen and Feldman, in r²SCAN+rVV10 without spin, by our plane-wave PAW DFT code. That relaxed each cell's atoms again at its volume, to 0.003 eV/Å, and found its force constants by perturbation theory, at 500 eV and Γ. They were interpolated to 4×4×4 wavevectors, with the long-ranged forces of the Born charges. A mode's diffusivity sums its couplings to the others by the heat flux, and we gave that sum's delta function a Gaussian's standard deviation of 1.4 to 1.5 meV, which is four spacings of the lower half of the modes. The modes have Bose–Einstein statistics, and the structure is frozen at every temperature. Anharmonicity, the long free paths of sound waves, any electrons' heat and a film's interfaces are left out.", "known_error": "It usually reads low, and it failed its check on films. For about 55 bulk oxide glasses at room temperature, it gave a median 0.8 of the measured value, and 0.65 to 1.1 for eight in ten. About a quarter of those were measured as diffusivities, which we multiplied by our own heat capacities. For 19 oxide and nitride films the median was 0.8 too, but that range was 0.5 to 1.6, and it predicted the changes between one laboratory's films no better than assuming none. In–Zn and In–Ga–Zn oxides read 0.45 to 0.75, and no oxide of Hf or Zr could be checked. Other temperatures are nearly unchecked, and the cold values can be much lower still, as Si₃N₄'s was at 100 K.", "numerical_tests": "In tests on three to fourteen oxide cells each, other k-points, a higher cutoff or HSE06 moved the value at 300 K by under 2%. Twice the atoms moved Al₂O₃'s by 2%, and SiO₂'s by −1 ± 8%. VASP's force constants, with our own sum, agreed within 3% in two cells.", "at_300_k_w_per_m_k": 1.06, "its_standard_error_over_the_cells": 0.02, "by_cell_at_300_k_w_per_m_k": {"1": 1.01, "2": 1.03, "3": 1.09, "4": 1.15, "5": 1.06, "6": 1.02}, "thermal_diffusivity_at_300_k_mm2_per_s": 0.505, "by_temperature_w_per_m_k": {"100 K": 0.484, "150 K": 0.707, "200 K": 0.865, "250 K": 0.978, "300 K": 1.06, "400 K": 1.17, "500 K": 1.23, "600 K": 1.27}}, "minimum_thermal_conductivity": {"method": "Cahill and Pohl's formula, for comparison, with the speeds of sound from Voigt's averages of VASP's r²SCAN+rVV10 elastic constants. For those a learned potential proposed how the ions follow a strain.", "known_error": "For about 75 oxides and nitrides, the value at 300 K was a median 1.0 times the measured one, and 0.7 to 1.6 for eight in ten. Such cells' Young's moduli average about a fifth under the measured ones, so the speeds are probably a tenth low.", "longitudinal_and_transverse_speeds_km_per_s": [6.65, 3.73], "at_300_k_w_per_m_k": 1.2, "at_high_temperature_w_per_m_k": 1.5}, "thermodynamics": {"method": "Our harmonic sums over the same r²SCAN+rVV10 modes of our DFT code, at constant volume.", "known_error": "They weren't checked against measurements. They leave out anharmonicity, expansion, the glass transition and the configurational entropy.", "heat_capacity_j_per_g_k": {"100 K": 0.264, "150 K": 0.432, "200 K": 0.574, "250 K": 0.689, "300 K": 0.783, "400 K": 0.919, "500 K": 1.01, "600 K": 1.06}, "vibrational_entropy_at_300_k_j_per_k_and_mole_of_atoms": 14.4, "zero_point_energy_mev_per_atom": 94.7}, "vibrations": {"method": "Our sums over the same harmonic r²SCAN+rVV10 modes and Allen–Feldman diffusivities of our DFT code, with the cells pooled. A participation ratio is 1 where all atoms share a mode's energy equally.", "known_error": "They weren't checked against measurements. In four cells of various glasses, VASP's wavenumbers agreed within about 5 cm⁻¹ (root mean square). So small a cell describes the lowest band poorly, and overstates a localised mode's participation ratio.", "columns": ["per cent of the modes", "their mean diffusivity in mm²/s", "per cent of the conductivity at 300 K", "their mean participation ratio at Γ", "per cent of the infrared intensity at Γ, by the Born charges of every cell"], "by_wavenumber_per_cm": {"0 to 100": [4.4, 0.987, 13.4, 0.42, 0.3], "100 to 200": [12.6, 0.684, 25.9, 0.47, 1.6], "200 to 300": [14.0, 0.58, 22.6, 0.46, 3.8], "300 to 400": [13.9, 0.493, 17.2, 0.47, 7.4], "400 to 500": [11.8, 0.377, 9.6, 0.46, 10.4], "500 to 600": [9.2, 0.303, 5.1, 0.38, 9.0], "600 to 700": [7.3, 0.263, 2.9, 0.33, 7.5], "700 to 800": [5.7, 0.183, 1.2, 0.23, 7.3], "800 to 900": [4.7, 0.116, 0.5, 0.11, 12.8], "900 to 1000": [5.9, 0.156, 0.6, 0.13, 14.9], "1000 to 1100": [6.6, 0.199, 0.7, 0.16, 16.2], "1100 to 1200": [3.4, 0.231, 0.3, 0.09, 7.8], "1200 to 1300": [0.4, 0.132, 0.0, 0.02, 1.0]}}, "dielectric_response": {"method": "Perturbation theory in r²SCAN+rVV10 by our DFT code, on a shifted 2×2×2 mesh, with the ions' part from the harmonic modes at Γ. One soft mode can dominate that part in a cell, so these are medians over every cell.", "known_error": "These weren't themselves checked against measurements. In 356 oxide cells both constants were a median 2% above those of a method in VASP, whose static constant erred by about 25% against measured oxides. That one was 1.6 to 1.8 times too high for five of nine films with much La or Zr, and only 0.4 to 0.6 of the four highest measured constants, those of Nb₂O₅, SrTa₂O₆, LaLuO₃ and a bismuth borate.", "electronic_dielectric_constant": 2.49, "static_dielectric_constant": 6.54, "mean_born_charges_e": {"Al": 2.7, "Mg": 2.05, "O": -1.69, "Si": 3.08}}, "run_times": ["r²SCAN+rVV10 relaxation, perturbation theory with a field and Allen–Feldman sums in our DFT code, 6 runs (99 to 102 atoms): 349 to 425 s each on 16 vCPUs (AMD EPYC)."]}